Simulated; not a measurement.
{"case": "F as an interstitial at the interface of C49-TiSi₂(010) on Si(001)", "method": "The results below are calculated by density functional theory, and not measured. Each follows the name of its functional. The learned potential PET-MAD relaxed 301 starting structures. From its lowest, the roomiest holes and displacements of the best, r²SCAN in our DFT code (PAW, 500 eV, Gaussian smearing of 0.1 eV) relaxed 37 to 0.02 eV/Å on a shifted 3×3 k-mesh, and gave the listed sites' values on 6×6. The slab has a dipole correction. Its two ends are held, at the distance that PET-MAD's relaxation or else the clean cell gave, unless r²SCAN's stress across it was over 0.3 GPa and so reset that. HSE06, also in our DFT code, ran on the whole cell at r²SCAN's structures. Its value is its difference from r²SCAN on 4×4, added to r²SCAN's. Taking that on 3×3 instead moves the energies and shifts that are given by up to 0.02 eV. For 4 of HSE06's sites our DFT code warned that a state with a gap or unpaired electrons might lie lower, which wasn't pursued. Band edges are the bulk crystal's in the same functional, placed in the cell by the potential at its atoms. For the lower density, only each region's lowest site, and any undistorted rival of a distorted one, were relaxed again by r²SCAN in a wider cell, with spin where they had it and values on 3×3. The meshes leave a change of under about 0.03 eV between the densities unresolved. A site has spin only where a moment is given. Nothing has spin–orbit coupling.", "check_against_measurements": "This method failed its check against measurements: r²SCAN missed 14 segregation and partition energies at silicides and germanides by 0.46 eV (root mean square), against 0.28 eV for guessing zero, though nearly all of those rest on one study each and about half weren't at equilibrium. Its shifts at the lowest site missed 22 measured changes in the effective barrier, mostly at unknown densities of dopant, by 0.26 eV, against 0.29 eV for guessing no change, and had the right sign for only 11 of the 15 that were 0.1 eV or more. No measurement tested the segregation energy from the semiconductor's interior, which site is lowest, the barriers themselves, or any value in HSE06 or at the lower density.", "numerical_checks": "In 24 cases at contacts, r²SCAN single points in VASP came within 0.08 eV of our DFT code's for one segregation energy each and any shift, and a finer k-mesh moved those by up to 0.04 eV. A longer search found no lower site for that energy but for a form of Se in Si that only a dense sheet can take. A slab thinner by a fifth moved four dopants' energies at one contact by up to 0.07 eV from the semiconductor's interior and 0.13 eV from the metal's.", "limits": "This is one ordered interface at 0 K, with one dopant atom in each cell. It has no steps, dislocations, vacancies, clusters or second phases, which can dominate a real sample, and nothing tests whether so much of the dopant would dissolve.", "interface": "Calculated figures here are r²SCAN's, unless another method is named. C49-TiSi₂ (space group Cmcm, with a = 3.53, b = 13.52 and c = 3.57 Å before straining) is laid with its (010) face on Si(001), and its [0 0 1] direction along the semiconductor's [1 3 0]. The semiconductor has r²SCAN's own lattice, and the contact is strained to fit it, by −3.4% along that direction and −2.4% across it. That leaves it under a mean compression of 8.3 GPa, which a relaxed film lacks. That stress raises a dopant's energy inside the contact by about 0.26 eV for each 5 Å³ that it adds, and does the opposite for one that shrinks the crystal. This orientation was picked because it fits a small cell, and needn't be the one in which a real film grows. The Si ends in a plane of 4 Si, with 1 bond between those atoms. The next plane has 5 Si, and the one over it 5 Ti. The bonds from the semiconductor to the contact, up to 1.2 times the sum of the covalent radii, are 6 Si–Si of 2.36 to 2.56 Å and 4 Si–Ti of 2.67 to 2.79 Å. The slab has 29 Å of the semiconductor under 17 Å of the contact. The contact's far face is held on the strained crystal's sites, and is bare. Hydrogen closes every bond of the semiconductor's far face. The learned potential PET-MAD searched over where each crystal ends and how the two lie, with single atoms of Ti and Si added or removed, and r²SCAN relaxed 10 of its lowest structures. The lowest of those was taken. Short anneals with that potential then found no lower arrangement of the same atoms, and in r²SCAN another is only 0.10 eV higher. The search may have missed a lower structure, and kept only abrupt ones, so any mixing or further reaction of the two crystals is left out. The structure wasn't compared with a measured one.", "definitions": "The segregation energy is that of the cell with F on the lowest site found at the interface, less that with it on the lowest found in one side's interior, both as an interstitial. It is negative where the dopant prefers the interface, which reaches from about 2.9 Å under the boundary to 4.7 Å over it. The boundary is the height at which Si, below, meets C49-TiSi₂. The energies in sites count from that lowest site at the interface. Every cell is neutral and has one dopant, so in an interior too the dopants form a sheet. Its carriers can pass to the other side, 1 to 2 nm away, so that reference isn't a bulk crystal's at a set Fermi level. The shift is the doped cell's barrier for electrons less the clean cell's, from the electrostatic potential at the deep atoms of each side, so that it includes any band bending in the first 1 to 2 nm. The barrier for holes changes by as much the other way. A barrier lies between the Fermi level and a band edge of bulk Si, and is negative where the Fermi level is in that band. F was also tried in place of Si or Ti, with DFT only where the potential put that near the lowest. Sites that replace different atoms are compared at the chemical potentials that the crystals Si and TiSi₂ set.", "warnings": ["Some of these results are doubtful; see the notes after them."], "dopant_density_in_1e14_per_cm2": 1.69, "segregation_energy_eV": {"from the interior of Si": {"r2SCAN": -2.02, "HSE06": -1.72}, "from the interior of C49-TiSi₂": {"r2SCAN": -3.89, "HSE06": -3.82}}, "electron_barrier_shift_eV": {"r2SCAN": 0.03, "HSE06": 0.07}, "lowest_site_at_the_interface": {"relaxed_in": "r2SCAN", "place": "the interface", "sort": "as an interstitial", "height_over_the_boundary_A": 0.9, "neighbours": "2 Ti at 2.00 to 2.13 Å", "largest_move_of_another_atom_A": 1.6}, "partition_energy_eV": {"inside C49-TiSi₂ less inside Si": {"r2SCAN": 1.87, "HSE06": 2.1}}, "barriers_eV": {"r2SCAN": {"clean": {"for electrons": 0.4, "for holes": 0.38}, "doped": {"for electrons": 0.43, "for holes": 0.35}}, "HSE06": {"clean": {"for electrons": 0.53, "for holes": 0.62}, "doped": {"for electrons": 0.6, "for holes": 0.55}}}, "at_a_lower_density_in_r2SCAN": {"dopant_density_in_1e14_per_cm2": 0.84, "segregation_energy_eV": {"from the interior of Si": -1.83, "from the interior of C49-TiSi₂": -3.95}, "electron_barrier_shift_eV": 0.06, "neighbours_at_the_interface": "2 Ti at 1.99 to 2.13 Å"}, "over_all_sorts_of_site_in_r2SCAN": {"lowest_sort": {"at the interface": "in place of Si", "inside Si": "as an interstitial", "inside C49-TiSi₂": "in place of Si"}, "segregation_energy_eV": {"from the interior of Si": -2.3, "from the interior of C49-TiSi₂": -2.4}, "electron_barrier_shift_eV": 0.08}, "sites": [{"relaxed_in": "r2SCAN", "place": "the interior of Si", "sort": "as an interstitial", "height_over_the_boundary_A": -15.5, "neighbours": "2 Si at 1.76 to 1.77 Å", "counts_as_the_interface": false, "energy_eV": {"r2SCAN": 2.02, "HSE06": 1.72}, "raises_the_upper_ends_levels_against_the_lowers_by_eV": {"r2SCAN": 0.49}}, {"relaxed_in": "r2SCAN", "place": "the interior of Si", "sort": "as an interstitial", "height_over_the_boundary_A": -14.8, "neighbours": "2 Si at 1.75 to 1.78 Å", "counts_as_the_interface": false, "energy_eV": {"r2SCAN": 2.02}, "raises_the_upper_ends_levels_against_the_lowers_by_eV": {"r2SCAN": 0.48}}, {"relaxed_in": "r2SCAN", "place": "the interface", "sort": "as an interstitial", "height_over_the_boundary_A": -0.8, "neighbours": "1 Si at 1.66 Å", "an_atom_beside_it_bonds_to_one_beside_its_copy_in_the_next_cell": true, "largest_move_of_another_atom_A": 0.8, "counts_as_the_interface": true, "energy_eV": {"r2SCAN": 0.26}, "electron_barrier_shift_eV": {"r2SCAN": null}}, {"relaxed_in": "r2SCAN", "place": "the interface", "sort": "as an interstitial", "height_over_the_boundary_A": -0.4, "neighbours": "1 Si at 1.75 Å and 1 Ti at 2.39 Å", "counts_as_the_interface": true, "energy_eV": {"r2SCAN": 0.15, "HSE06": -0.22}, "electron_barrier_shift_eV": {"r2SCAN": 0.11, "HSE06": 0.14}}, {"relaxed_in": "r2SCAN", "place": "the interface", "sort": "as an interstitial", "height_over_the_boundary_A": -0.3, "neighbours": "1 Ti at 2.03 Å", "counts_as_the_interface": true, "energy_eV": {"r2SCAN": 0.32}, "electron_barrier_shift_eV": {"r2SCAN": 0.13}}, {"relaxed_in": "r2SCAN", "place": "the interface", "sort": "as an interstitial", "height_over_the_boundary_A": 0.9, "neighbours": "2 Ti at 2.00 to 2.13 Å", "largest_move_of_another_atom_A": 1.6, "counts_as_the_interface": true, "energy_eV": {"r2SCAN": 0.0, "HSE06": 0.0}, "electron_barrier_shift_eV": {"r2SCAN": 0.03, "HSE06": 0.07}}, {"relaxed_in": "r2SCAN", "place": "the first atomic layer of C49-TiSi₂", "sort": "in place of Si", "height_over_the_boundary_A": 1.1, "neighbours": "2 Ti at 2.18 to 2.24 Å", "replaces_atom": 94, "moved_off_that_site_A": 0.4, "counts_as_the_interface": true, "energy_eV": {"r2SCAN": -0.19}, "electron_barrier_shift_eV": {"r2SCAN": 0.09}}, {"relaxed_in": "r2SCAN", "place": "the first atomic layer of C49-TiSi₂", "sort": "in place of Si", "height_over_the_boundary_A": 1.1, "neighbours": "2 Ti at 2.11 to 2.26 Å", "replaces_atom": 94, "moved_off_that_site_A": 0.6, "counts_as_the_interface": true, "energy_eV": {"r2SCAN": -0.28, "HSE06": -0.33}, "electron_barrier_shift_eV": {"r2SCAN": 0.08, "HSE06": 0.1}}, {"relaxed_in": "r2SCAN", "place": "the interior of C49-TiSi₂", "sort": "in place of Si", "height_over_the_boundary_A": 8.3, "neighbours": "2 Ti at 2.12 Å", "replaces_atom": 134, "moved_off_that_site_A": 0.5, "counts_as_the_interface": false, "energy_eV": {"r2SCAN": 2.12}}, {"relaxed_in": "r2SCAN", "place": "the interior of C49-TiSi₂", "sort": "in place of Si", "height_over_the_boundary_A": 8.3, "neighbours": "2 Ti at 2.11 to 2.18 Å", "replaces_atom": 134, "moved_off_that_site_A": 0.5, "counts_as_the_interface": false, "energy_eV": {"r2SCAN": 2.15}}, {"relaxed_in": "r2SCAN", "place": "the interior of C49-TiSi₂", "sort": "as an interstitial", "height_over_the_boundary_A": 9.4, "neighbours": "1 Si at 1.70 Å and 2 Ti at 2.07 Å", "counts_as_the_interface": false, "energy_eV": {"r2SCAN": 3.91}}, {"relaxed_in": "r2SCAN", "place": "the interior of C49-TiSi₂", "sort": "as an interstitial", "height_over_the_boundary_A": 11.9, "neighbours": "1 Si at 1.70 Å and 2 Ti at 2.07 Å", "counts_as_the_interface": false, "energy_eV": {"r2SCAN": 3.89, "HSE06": 3.82}}], "change_in_an_electrons_potential_energy": {"about": "In r²SCAN, with the dopant on that lowest site: the median over the other atoms in slices of 4 Å, against the deep atoms of Si.", "height_over_the_boundary_A": [-29, -26, -23, -19, -14, -10, -6, -2, 2, 7, 10, 14, 17], "eV": [0.0, 0.0, 0.0, 0.0, 0.0, 0.0, 0.0, 0.02, -0.04, -0.02, -0.03, -0.03, -0.03]}, "why_null": ["For a shift in sites: a site's form may exist only in a dense sheet, and no wider cell bore it out."], "structures": {"about": "Cartesian positions in Å, both relaxed in r²SCAN. The doped one has the lowest site at the interface, and began from PET-MAD's relaxed structure. Atoms count from 1.", "cell": [[7.6993, 0.0, 0.0], [0.0, 7.6993, 0.0], [0.0, 0.0, 61.1547]], "boundary_z": 37.22, "held_atoms": [1, 2, 9, 10, 17, 18, 25, 26, 33, 34, 35, 36, 37, 38, 39, 40, 141, 143, 144, 149, 151, 152, 157, 159, 160, 165, 167, 168, 173, 175, 176], "clean": ["Si 3.557 3.854 7.873", "Si 3.905 5.779 9.159", "Si 5.825 1.930 10.520", "Si 5.788 3.855 11.880", "Si 0.014 0.005 13.240", "Si 0.016 1.930 14.601", "Si 1.941 5.780 15.962", "Si 1.941 0.005 17.323", "Si 3.558 0.004 7.873", "Si 3.905 1.929 9.159", "Si 5.825 5.779 10.520", "Si 5.788 0.005 11.880", "Si 0.014 3.855 13.240", "Si 0.016 5.780 14.601", "Si 1.941 1.930 15.962", "Si 1.941 3.856 17.323", "Si 7.406 3.855 7.877", "Si 0.056 5.780 9.162", "Si 1.976 1.930 10.520", "Si 1.939 3.855 11.880", "Si 3.864 0.005 13.241", "Si 3.866 1.930 14.602", "Si 5.791 5.780 15.963", "Si 5.791 0.006 17.325", "Si 7.405 0.005 7.877", "Si 0.055 1.930 9.162", "Si 1.977 5.780 10.520", "Si 1.939 0.005 11.880", "Si 3.864 3.855 13.241", "Si 3.866 5.780 14.602", "Si 5.791 1.930 15.963", "Si 5.791 3.855 17.325", "H 2.084 3.853 7.670", "H 4.124 3.854 6.500", "H 2.085 0.004 7.669", "H 4.125 0.004 6.500", "H 0.270 3.855 6.503", "H 5.932 3.857 7.678", "H 5.931 0.006 7.679", "H 0.269 0.005 6.503", "Si 3.865 3.856 18.685", "Si 3.865 5.781 20.047", "Si 5.790 1.931 21.404", "Si 5.790 3.855 22.765", "Si 0.012 0.007 24.131", "Si 0.013 1.932 25.493", "Si 1.941 5.781 26.832", "Si 1.935 7.697 28.195", "Si 3.852 3.857 29.578", "Si 3.865 0.006 18.685", "Si 3.864 1.931 20.046", "Si 5.791 5.781 21.406", "Si 5.791 0.008 22.765", "Si 0.011 3.855 24.130", "Si 0.007 5.780 25.491", "Si 1.941 1.932 26.847", "Si 1.947 3.865 28.195", "Si 3.840 0.003 29.572", "Si 0.017 3.856 18.685", "Si 0.017 5.780 20.047", "Si 1.941 1.931 21.411", "Si 1.941 3.857 22.774", "Si 3.871 0.007 24.130", "Si 3.869 1.931 25.493", "Si 5.791 5.781 26.871", "Si 5.788 0.012 28.233", "Si 0.042 3.861 29.572", "Si 0.017 0.006 18.685", "Si 0.018 1.931 20.046", "Si 1.941 5.781 21.410", "Si 1.941 0.006 22.774", "Si 3.869 3.856 24.131", "Si 3.875 5.782 25.491", "Si 5.791 1.931 26.862", "Si 5.794 3.851 28.233", "Si 0.031 0.006 29.578", "Si 3.858 5.783 30.941", "Si 5.791 1.932 32.186", "Si 5.746 3.801 33.576", "Si 7.690 7.697 35.047", "Si 0.005 1.911 36.420", "Si 3.450 6.584 38.231", "Si 3.818 1.926 30.931", "Si 5.791 5.782 32.290", "Si 5.836 0.063 33.577", "Si 7.598 3.819 35.003", "Si 7.041 5.776 36.259", "Si 1.941 1.935 37.767", "Si 0.025 5.780 30.941", "Si 1.941 1.932 32.390", "Si 1.907 3.900 33.739", "Si 3.984 0.047 35.004", "Si 3.878 1.955 36.421", "Si 6.501 0.504 38.177", "Si 0.065 1.937 30.931", "Si 1.941 5.782 32.319", "Si 1.975 7.664 33.739", "Si 3.892 3.867 35.048", "Si 4.540 5.789 36.260", "Si 5.080 3.367 38.178", "Ti 1.166 7.320 38.961", "Ti 6.557 0.385 42.940", "Si 1.170 7.319 43.556", "Si 7.329 6.559 40.881", "Si 0.401 1.165 40.927", "Ti 4.208 1.212 38.957", "Ti 1.941 1.936 42.971", "Si 4.256 1.167 43.559", "Si 2.696 0.401 40.921", "Si 3.481 2.706 40.927", "Ti 2.716 4.250 38.961", "Ti 0.389 5.016 42.934", "Si 2.711 4.252 43.556", "Si 1.185 3.470 40.921", "Si 1.941 5.785 40.912", "Ti 7.373 2.658 38.957", "Ti 5.024 3.486 42.940", "Si 7.325 2.704 43.559", "Si 5.790 1.936 40.916", "Si 6.557 4.242 40.883", "Ti 5.791 5.785 38.748", "Ti 3.493 6.555 42.934", "Si 5.790 5.785 43.573", "Si 4.252 5.012 40.881", "Si 5.024 7.328 40.883", "Si 0.433 4.986 38.231", "Ti 2.710 0.396 45.803", "Si 0.400 1.162 45.160", "Ti 5.790 1.936 45.805", "Si 3.481 2.709 45.160", "Ti 4.252 5.016 45.806", "Si 1.941 5.785 45.165", "Ti 1.171 3.476 45.803", "Si 6.561 4.243 45.169", "Ti 7.329 6.555 45.806", "Si 5.020 7.327 45.169", "Ti 0.401 1.166 49.816", "Si 2.710 0.396 50.507", "Si 1.171 7.326 47.814", "Si 1.941 1.936 47.817", "Ti 4.250 1.166 52.649", "Si 1.941 1.936 52.151", "Si 2.711 0.397 54.654", "Si 3.480 2.706 54.655", "Ti 3.481 2.706 49.816", "Si 5.790 1.936 50.507", "Si 4.251 1.166 47.815", "Si 5.020 3.476 47.819", "Ti 7.330 2.706 52.649", "Si 5.020 3.476 52.151", "Si 5.790 1.936 54.654", "Si 6.560 4.246 54.655", "Ti 1.941 5.786 49.816", "Si 4.250 5.016 50.507", "Si 2.710 4.246 47.814", "Si 3.480 6.557 47.819", "Ti 5.790 5.786 52.649", "Si 3.481 6.556 52.150", "Si 4.250 5.016 54.654", "Si 5.020 7.326 54.655", "Ti 6.560 4.246 49.818", "Si 1.171 3.476 50.507", "Si 7.330 2.706 47.815", "Si 0.401 5.015 47.819", "Ti 2.710 4.246 52.649", "Si 0.401 5.016 52.150", "Si 1.171 3.476 54.654", "Si 1.941 5.786 54.655", "Ti 5.021 7.326 49.818", "Si 7.330 6.556 50.507", "Si 5.790 5.786 47.816", "Si 6.561 0.396 47.819", "Ti 1.171 7.326 52.649", "Si 6.560 0.396 52.151", "Si 7.330 6.556 54.654", "Si 0.401 1.166 54.655"], "doped": ["Si 3.557 3.854 7.514", "Si 3.905 5.779 8.799", "Si 5.825 1.924 10.162", "Si 5.787 3.848 11.522", "Si 0.013 -0.006 12.883", "Si 0.014 1.918 14.244", "Si 1.939 5.763 15.606", "Si 1.938 -0.012 16.968", "Si 3.558 0.004 7.514", "Si 3.905 1.929 8.800", "Si 5.825 5.774 10.161", "Si 5.787 -0.002 11.522", "Si 0.013 3.844 12.883", "Si 0.014 5.767 14.245", "Si 1.939 1.914 15.606", "Si 1.938 3.837 16.968", "Si 7.406 3.855 7.518", "Si 0.056 5.780 8.802", "Si 1.976 1.925 10.161", "Si 1.938 3.848 11.522", "Si 3.863 -0.006 12.884", "Si 3.864 1.918 14.245", "Si 5.789 5.763 15.607", "Si 5.788 -0.012 16.969", "Si 7.405 0.005 7.518", "Si 0.055 1.930 8.802", "Si 1.977 5.774 10.161", "Si 1.938 -0.002 11.522", "Si 3.863 3.844 12.883", "Si 3.864 5.768 14.245", "Si 5.789 1.914 15.607", "Si 5.788 3.837 16.969", "H 2.084 3.853 7.310", "H 4.124 3.854 6.140", "H 2.085 0.004 7.309", "H 4.125 0.004 6.141", "H 0.270 3.855 6.144", "H 5.932 3.857 7.319", "H 5.931 0.006 7.320", "H 0.269 0.005 6.143", "Si 3.862 3.833 18.331", "Si 3.862 5.757 19.692", "Si 5.787 1.903 21.052", "Si 5.785 3.825 22.414", "Si 0.009 -0.028 23.780", "Si 0.010 1.897 25.140", "Si 1.935 5.741 26.489", "Si 1.928 7.658 27.853", "Si 3.852 3.806 29.234", "Si 3.862 -0.017 18.330", "Si 3.861 1.907 19.693", "Si 5.787 5.752 21.054", "Si 5.787 -0.022 22.414", "Si 0.008 3.822 23.778", "Si 0.004 5.744 25.141", "Si 1.935 1.892 26.501", "Si 1.941 3.823 27.855", "Si 3.842 -0.041 29.219", "Si 0.014 3.833 18.331", "Si 0.013 5.756 19.692", "Si 1.937 1.903 21.058", "Si 1.936 3.828 22.419", "Si 3.864 -0.028 23.778", "Si 3.860 1.895 25.139", "Si 5.786 5.742 26.520", "Si 5.784 -0.024 27.876", "Si 0.024 3.811 29.220", "Si 0.014 -0.016 18.331", "Si 0.014 1.907 19.693", "Si 1.937 5.752 21.055", "Si 1.936 -0.025 22.419", "Si 3.863 3.823 23.780", "Si 3.868 5.747 25.142", "Si 5.784 1.891 26.501", "Si 5.784 3.804 27.875", "Si 0.018 -0.031 29.233", "Si 3.865 5.738 30.586", "Si 5.782 1.878 31.868", "Si 5.737 3.749 33.256", "Si 7.706 7.596 34.733", "Si 0.088 1.895 36.010", "Si 3.559 6.555 38.040", "Si 3.819 1.872 30.591", "Si 5.784 5.736 31.964", "Si 5.832 0.014 33.272", "Si 7.636 3.794 34.622", "Si 7.080 5.652 35.962", "Si 1.920 1.971 37.636", "Si -0.004 5.731 30.579", "Si 1.940 1.882 32.046", "Si 1.934 3.877 33.363", "Si 3.920 -0.065 34.628", "Si 3.679 1.867 35.965", "Si 5.727 1.743 37.065", "Si 0.052 1.898 30.597", "Si 1.926 5.726 31.919", "Si 1.936 7.577 33.353", "Si 3.880 3.869 34.729", "Si 4.541 5.786 36.009", "Si 5.051 3.580 38.411", "Ti 1.209 7.243 38.909", "Ti 6.559 0.413 42.937", "Si 1.175 7.335 43.558", "Si 7.355 6.564 40.954", "Si 0.396 1.168 40.875", "Ti 4.080 1.239 38.894", "Ti 1.929 1.948 42.934", "Si 4.249 1.184 43.555", "Si 2.699 0.399 40.903", "Si 3.462 2.724 40.918", "Ti 2.704 4.278 38.938", "Ti 0.404 5.023 42.949", "Si 2.718 4.257 43.550", "Si 1.160 3.481 40.872", "Si 1.955 5.781 40.917", "Ti 7.307 2.709 38.868", "Ti 5.026 3.492 42.920", "Si 7.325 2.717 43.556", "Si 5.776 1.951 40.865", "Si 6.570 4.267 40.890", "Ti 5.919 5.888 38.888", "Ti 3.494 6.571 42.935", "Si 5.797 5.798 43.558", "Si 4.270 5.046 40.886", "Si 5.037 7.359 40.860", "Si 0.448 4.909 37.950", "Ti 2.713 0.404 45.800", "Si 0.401 1.176 45.159", "Ti 5.792 1.945 45.802", "Si 3.481 2.717 45.159", "Ti 4.252 5.025 45.800", "Si 1.944 5.793 45.159", "Ti 1.171 3.484 45.801", "Si 6.560 4.255 45.164", "Ti 7.331 6.565 45.801", "Si 5.021 7.337 45.158", "Ti 0.401 1.170 49.814", "Si 2.711 0.399 50.505", "Si 1.171 7.332 47.811", "Si 1.942 1.942 47.815", "Ti 4.250 1.166 52.649", "Si 1.940 1.937 52.149", "Si 2.711 0.397 54.654", "Si 3.480 2.706 54.655", "Ti 3.481 2.709 49.814", "Si 5.791 1.939 50.505", "Si 4.252 1.173 47.811", "Si 5.022 3.482 47.816", "Ti 7.330 2.706 52.649", "Si 5.020 3.477 52.149", "Si 5.790 1.936 54.654", "Si 6.560 4.246 54.655", "Ti 1.941 5.789 49.814", "Si 4.251 5.019 50.505", "Si 2.712 4.252 47.812", "Si 3.481 6.563 47.815", "Ti 5.790 5.786 52.649", "Si 3.480 6.557 52.149", "Si 4.250 5.016 54.654", "Si 5.020 7.326 54.655", "Ti 6.560 4.250 49.814", "Si 1.171 3.479 50.505", "Si 7.331 2.712 47.811", "Si 0.402 5.021 47.816", "Ti 2.710 4.246 52.649", "Si 0.400 5.017 52.149", "Si 1.171 3.476 54.654", "Si 1.941 5.786 54.655", "Ti 5.021 7.329 49.814", "Si 7.331 6.558 50.505", "Si 5.792 5.792 47.812", "Si 6.562 0.402 47.816", "Ti 1.171 7.326 52.649", "Si 6.560 0.397 52.148", "Si 7.330 6.556 54.654", "Si 0.401 1.166 54.655", "F 7.090 -0.213 38.115"]}, "notes_on_the_results": {"warnings": ["At the interface r²SCAN puts F 0.28 eV lower in place of Si, so the main values aren't those of its lowest site.", "HSE06 puts another of the sites 0.22 eV under r²SCAN's lowest, which the main values keep.", "In r²SCAN the fit leaves C49-TiSi₂ under a mean pressure of 8.3 GPa, which can move a misfitting dopant's energy there by tenths of an eV from a relaxed film's.", "In r²SCAN the segregation energy from Si changes by +0.19 eV at the lower density, so the main value isn't a lone dopant's.", "Inside C49-TiSi₂, r²SCAN puts F 1.77 eV lower in place of Si, so the main value from there isn't counted from its lowest site."]}, "run_times": ["r²SCAN relaxation in our DFT code, 54 runs (176 to 353 atoms): 179 to 1,034 s each on 16 vCPUs (AMD EPYC).", "search of the dopant's sites with the learned potential PET-MAD (176 atoms): 1,652 s on 16 vCPUs (AMD EPYC).", "r²SCAN single point in our DFT code, 29 runs (2 to 352 atoms): 3 to 711 s each on 16 vCPUs (AMD EPYC, Intel Xeon).", "HSE06 single point in our DFT code, 6 runs (176 to 177 atoms): 468 to 773 s each on 60 vCPUs (AMD EPYC, Intel Xeon).", "HSE06 single point in our DFT code, 6 runs (176 to 177 atoms): 338 to 420 s each on 32 vCPUs (AMD EPYC, Intel Xeon).", "HSE06 single point in our DFT code (2 atoms): 7 s on 16 vCPUs (AMD EPYC).", "r²SCAN single point in our DFT code, 3 runs (353 atoms): 312 to 440 s each on 32 vCPUs (AMD EPYC).", "r²SCAN band edges of a bulk crystal in our DFT code, 2 runs (2 atoms): 5 s each on 16 vCPUs (AMD EPYC).", "HSE06 band edges of a bulk crystal in our DFT code (2 atoms): 7 s on 16 vCPUs (AMD EPYC)."]}